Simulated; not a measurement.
{"formula": "BaLaSb2S6", "space_group": "P2_1/c", "property": "electric field gradients and quadrupole couplings", "method": {"name": "r²SCAN+rVV10", "program": "dft", "known_error": "In our tests on 74 crystals, 83 quadrupole couplings of various elements lay typically 10% from the measured ones, and within 25% four times in five, though small ones can be far off."}, "notes": ["The gradients are for atoms at rest. Vzz is the tensor's principal value of largest size. A coupling is the size of eQVzz/h, for the isotope's tabulated quadrupole moment Q (Stone, IAEA, INDC(NDS)-0833, 2021). A site's number counts its element's sites in the structure's order.", "Spin–orbit coupling is left out, which can move the gradients at and beside Sb. In our tests it moved some heavy elements' by next to nothing, and Bi's in Bi₂Se₃ by over half.", "The remaining notes are on the crystal's structure and ground state.", "The gap in r²SCAN+rVV10 is typically 20 to 30% too narrow, by our tests."], "values": {"sites": {"Ba": {"Vzz_1e21_V_per_m2": 8.18, "asymmetry": 0.49, "isotope": "137Ba", "quadrupole_coupling_size_MHz": 46.7, "highest_NQR_line_MHz": 24.3}, "La": {"Vzz_1e21_V_per_m2": -6.81, "asymmetry": 0.76, "isotope": "139La", "quadrupole_coupling_size_MHz": 33.9, "highest_NQR_line_MHz": 6.82}, "Sb1": {"Vzz_1e21_V_per_m2": -19.9, "asymmetry": 0.38, "Vzz_axis": "at 46° to its shortest bond (to S)", "isotope": "121Sb", "quadrupole_coupling_size_MHz": 261, "highest_NQR_line_MHz": 76.3}, "Sb2": {"Vzz_1e21_V_per_m2": -21.2, "asymmetry": 0.54, "Vzz_axis": "at 45° to its shortest bond (to S)", "isotope": "121Sb", "quadrupole_coupling_size_MHz": 278, "highest_NQR_line_MHz": 79.3}, "S1": {"Vzz_1e21_V_per_m2": 25.3, "asymmetry": 0.26, "isotope": "33S", "quadrupole_coupling_size_MHz": 42.5, "highest_NQR_line_MHz": 21.5}, "S2": {"Vzz_1e21_V_per_m2": 10.4, "asymmetry": 0.12, "isotope": "33S", "quadrupole_coupling_size_MHz": 17.4, "highest_NQR_line_MHz": 8.74}, "S3": {"Vzz_1e21_V_per_m2": 11.1, "asymmetry": 0.15, "isotope": "33S", "quadrupole_coupling_size_MHz": 18.7, "highest_NQR_line_MHz": 9.38}, "S4": {"Vzz_1e21_V_per_m2": 11.5, "asymmetry": 0.12, "isotope": "33S", "quadrupole_coupling_size_MHz": 19.3, "highest_NQR_line_MHz": 9.7}, "S5": {"Vzz_1e21_V_per_m2": -11.3, "asymmetry": 0.4, "isotope": "33S", "quadrupole_coupling_size_MHz": 19.0, "highest_NQR_line_MHz": 9.77}, "S6": {"Vzz_1e21_V_per_m2": 11.6, "asymmetry": 0.32, "isotope": "33S", "quadrupole_coupling_size_MHz": 19.5, "highest_NQR_line_MHz": 9.91}}}, "structure": {"cell": {"a": 4.294, "b": 14.904, "c": 16.007, "beta": 92.5}, "sites": [["Ba", "4e", 0.2621, 0.2045, 0.1731], ["La", "4e", 0.3053, 0.1236, 0.904], ["Sb", "4e", 0.2831, 0.53, 0.8084], ["Sb", "4e", 0.3088, 0.6382, 0.0292], ["S", "4e", 0.153, 0.0121, 0.0527], ["S", "4e", 0.2144, 0.6692, 0.7246], ["S", "4e", 0.2305, 0.7067, 0.4792], ["S", "4e", 0.2615, 0.1808, 0.3721], ["S", "4e", 0.315, 0.099, 0.5883], ["S", "4e", 0.336, 0.5313, 0.2881]], "relaxed_in": "r²SCAN+rVV10", "starting_structure": "a guess, made by putting other elements into another crystal's structure, and relaxing or resizing it with learned potentials"}, "ground_state": {"method": "r²SCAN+rVV10", "program": "dft", "energy_above_hull_meV_per_atom": 0, "magnetic_order": "none"}, "notes_on_the_results": {"notes": ["By Löwdin's projections, Sb1's p orbital along the axis of Vzz holds 0.92 electrons, and the two across it 0.74 each on average; Sb2's p orbital along the axis of Vzz holds 0.93 electrons, and the two across it 0.74 each on average. These counts move charge from anions to cations, so they compare only between sites with like neighbours, and to about 0.03 electron. In our tests an imbalance of under 0.2 electron followed the gradient poorly."]}, "run_times": {"this_property": ["r²SCAN+rVV10 single point with electric field gradients (40 atoms, 40 k-points): 43 s on 16 vCPUs (AMD EPYC).", "r²SCAN+rVV10 single point (40 atoms, 40 k-points): 49 s on 16 vCPUs (AMD EPYC).", "Together these used 25 vCPU-minutes."]}}